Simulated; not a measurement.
{"formula": "La4SbSe2S", "space_group": "Imma", "property": "orbital make-up of the electronic states", "method": {"name": "r²SCAN+rVV10, with Löwdin's projections of the states", "program": "our DFT code", "known_error": "In our tests on 61 crystals, our DFT code and VASP agreed within 0.05 eV on a centre and 1 point on a share nine times in ten, but another choice of orbitals often changes a share by 10 to 60% of itself, and typically moves a centre by 0.1 eV, or by 0.3 for an early metal's d and 0.7 for a metal's p."}, "notes": ["Our DFT code projects the states on free atoms' orbitals, made orthogonal by Löwdin's method, and our own script averages over energy, so counts and shares are approximate.", "A shell's centre is the mean energy of the middle 80% of its filled states, over all its element's atoms, and its marks are the means around their 10% and 90% points. Its count includes its share of the bonds, so a formally empty shell has one too.", "Energies are from the Fermi level, and states are counted down to −12 eV, or −17 for La 5d, Sb 5s, Sb 5p, Se 4p and S 3p. A shell may have gaps between its marks, so its centre is a mean and needn't be a level. Weight in a distant band can pull a mark far out, and the centre too.", "Densities of states are of both spins, and are converged to about 5%, except beside narrow peaks and in dips. Those at the Fermi level are averaged over about 0.1 eV, so beside a steep edge they take in its tail.", "The rest of the states lies in shells that aren't named, such as most elements' outer s, or in no orbital, as between the atoms. Most metals' empty p shells aren't projected on, so their neighbours' counts and shares take in part of that weight.", "The d shell of La is wide enough to take in part of the neighbours' states, so its weight in the filled states and at the Fermi level can be too high.", "The f shell of La is empty in the free atom, so its count is mixed in from other states, and its weight in the filled states and at the Fermi level depends much on the projection.", "These states are calculated without spin–orbit coupling, which would split Sb 5p and Se 4p."], "structure": {"cell": {"a": 8.679, "b": 8.72, "c": 12.31}, "sites": [["La", "8h", 0, 0.0104, 0.7452], ["La", "8i", 0.2399, 0.25, 0.5056], ["Sb", "4a", 0, 0, 0], ["Se", "4b", 0, 0, 0.5], ["Se", "4c", 0.25, 0.25, 0.25], ["S", "4d", 0.25, 0.25, 0.75]], "relaxed_in": "r²SCAN+rVV10", "starting_structure": "a calculated one from the Alexandria database"}, "values": {"filled_shells": {"La 5d": {"electrons_per_atom": 2.1, "centre_eV": null, "lower_mark_eV": null, "upper_mark_eV": -0.4}, "La 4f": {"electrons_per_atom": 0.2, "centre_eV": -2.23, "lower_mark_eV": -4.7, "upper_mark_eV": -0.2}, "Sb 5s": {"electrons_per_atom": 1.4, "centre_eV": -9.38, "lower_mark_eV": -9.5, "upper_mark_eV": -8.9}, "Sb 5p": {"electrons_per_atom": 3.6, "centre_eV": -2.51, "lower_mark_eV": -3.4, "upper_mark_eV": -2.0}, "Se 4p": {"electrons_per_atom": 4.5, "centre_eV": -4.33, "lower_mark_eV": -5.1, "upper_mark_eV": -3.5}, "S 3p": {"electrons_per_atom": 4.6, "centre_eV": -4.55, "lower_mark_eV": -5.2, "upper_mark_eV": -3.8}}, "states_at_the_fermi_level_per_eV_per_atom": 0.51, "mean_states_per_eV_per_atom_in_ranges_from_the_fermi_level": {"−1.5 to 0 eV": 0.25, "−0.3 to 0 eV": 0.41, "0 to 0.3 eV": 0.57, "0 to 1.5 eV": 1.21}, "shares_at_the_fermi_level_percent": {"La 5d": 72, "La 4f": 16, "Se 4p": 3, "Sb 5p": 3, "S 3p": 1, "the rest": 5}, "states_at_the_fermi_level_per_eV_per_atom_of_its_element": {"La 5d": 0.74, "La 4f": 0.17, "Sb 5s": 0.002, "Sb 5p": 0.12, "Se 4p": 0.063, "S 3p": 0.046}}, "ground_state": {"method": "r²SCAN+rVV10", "program": "our DFT code", "energy_above_hull_meV_per_atom": 33, "magnetic_order": "none"}, "notes_on_the_results": {"notes": ["Part of La 5d lies far down, among the s bands, which pull its lower mark down to −8.7 eV, and can pull its centre too, which comes out at −3.15 eV, so neither is given as a value.", "Within 1.5 eV of the Fermi level the density of states, per eV and atom and averaged over about 0.1 eV, is highest (5.70) at the upper end of that range. Within 1.5 eV of the Fermi level it is lowest (0.026) at the lower end of that range."]}, "run_times": {"this_property": ["Our DFT code, r²SCAN+rVV10 single point with density of states (16 atoms, 6×6×6 k-mesh, 11×11×11 k-mesh for the density of states): 3.3 min on 16 vCPUs (Intel Xeon)."]}}